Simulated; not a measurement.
{"property": "XPS core-level shifts at a defect", "host": "zinc-blende AlAs", "formula": "AlAs", "space_group": "F-43m", "defect": "O on a site of As", "symbol": "O_As(+1)", "charge": 1, "series": ["Core-level shifts of the host's atoms around a guest on a site of As in zinc-blende AlAs"], "method": "Every value is calculated by DFT, and not measured, in the plane-wave PAW program VASP 6.6.1. The cell has 216 sites, on a lattice from r²SCAN in our DFT code, with one mean-value k-point, a cutoff of 410 eV and the PAW files Al_GW, As_GW and O. The start is the lowest state of this charge in an earlier search of many sites, shapes and spins, in r²SCAN and HSE06. Its relaxation is in the meta-GGA r²SCAN, as a closed shell. That state's bonds, charges and core levels are used to choose at most three atoms, within 5.5 Å of the defect. On that structure, r²SCAN, the screened hybrid HSE06 and the GGA PBEsol give each one's binding energy as the difference of two total energies (ΔSCF), without and with a whole core hole. Its electron leaves the cell, the valence electrons relax, and the atoms and the other core electrons are held. The hole has no spin, and there is no spin–orbit coupling. Such an energy holds a constant of the PAW file, so only its shift is given, from a reference in the same supercell. Our own code aligns each cell with the perfect one by its far atoms' core levels, and takes out the potential of a charged defect's images, as Kumagai and Oba's point charges (Phys. Rev. B 89, 195205) in the crystal's calculated static permittivity. Bader charges are from critic2, with the smooth valence density summed in the whole density's basins, so they can differ from all-electron ones. The warm-ups start from neutral atoms' density, which in a charged cell draws a harmless warning from VASP's mixer (BRMIX).", "definitions": "A positive shift is to a higher binding energy. It's that between two peaks of one sample, with one Fermi level, in the limit of few defects. A defect that moves the Fermi level also moves all the peaks together, which isn't counted. A charged defect's own potential is counted, with no screening by free carriers or by a nearby defect of the other sign. The initial-state part is from the Kohn–Sham core level in the ground state, and the screening part is the rest, which is negative where the electrons screen the hole better than at the reference. The final state is the one that an SCF with a closed shell reached, and there are no satellites, widths or intensities. Few atoms lie beside a dilute defect, so a shift doesn't show that its peak could be seen. A small v is a vacancy.", "lab_check": "This method missed its lab check, whose mark was a mean miss of 25%. On 36 shifts of a host's atom with one or two known bonds changed, r²SCAN's mean miss was 0.63 eV, or 56% of the measured shifts' mean size (59% in HSE06 and 52% in PBEsol). Of the 34 that were measured at 0.3 eV or more, it gave 33 the right sign and 1 almost no shift, but it gave the smaller shift of Si–H in silicon the wrong sign. All are lines of O, C, Si, Ge or As, so no metal's line was checked, and none was measured at a lone defect in a bulk crystal. They are of the same bond at a surface, at an interface or in a film, where its strain, screening and charge differ. Our shift was too large in 13 of the 14 where our defect was charged (mostly O–H), and too small in 15 of the 22 where it was neutral. On 6 shifts between two forms of a guest, mostly in heavily doped or implanted samples, r²SCAN's mean miss was 2.55 eV (89%), with every sign right. Most of that miss is from two shifts in SiO₂ between forms of opposite charge, which it made about 2.5 times too large.", "known_error": "In our tests in r²SCAN, a cell about twice as large moved 35 shifts at 16 charged defects by a mean 0.02 eV (1.5% of their mean size) and at most 0.08, and 12 shifts at 6 neutral ones by a mean 0.04 eV (6%) and at most 0.15, at a deep defect in silicon. A cutoff of 600 eV with harder PAW files for the light elements moved 20 shifts by a mean 0.01 eV (0.7%). Like atoms' core levels in the perfect cells differ by up to 0.04 eV, and mostly by under 0.01, so a shift of under 0.1 eV means little. Searching 61 defects again, with three times the random moves, found a lower state at 7 of their 183 stable charges (4%).", "notes": ["O's own line isn't given, as this defect is the reference for O's other forms in this crystal.", "With one k-point, atoms that should be alike beside a deep defect in silicon can differ in their places and shifts, and the most shifted of them is the one given. This host has shown the same error.", "In our tests on a few gas molecules, the frozen core of this PAW file for Al put two Al 2p shifts a mean 0.15 eV (12%) off all-electron ΔSCF's in PySCF.", "This PAW file for As freezes the shallow 3d shell that holds the hole, which can put its shifts off, above all beside O or F. "], "lines": [{"line": "Al 2p", "atom": "Al4", "which": "the Al whose bonds the defect changes most, or one of several such, which is on or near a site of its own, 1.9 Å from the nearest part of the defect", "neighbours_in_r²SCAN": "1 O at 1.93 Å and 3 As at 2.45 to 2.52 Å", "Bader_charge_in_r²SCAN_e": 2.08, "against": "the line of Al in the perfect crystal", "shift_eV": {"r²SCAN": 1.21, "HSE06": 1.22, "PBEsol": 1.1}, "agreement_between_methods": "The three methods agree on the sign. They span 0.12 eV, or 10% of their mean size.", "parts_in_r²SCAN_eV": {"initial_state": 1.06, "screening": 0.15}, "alignment_and_images_included_in_r²SCAN_eV": 0.19, "reference_sites_in_r²SCAN": [{"neighbours": "4 As at 2.46 Å", "Bader_charge_e": 1.99}]}, {"line": "As 3d", "atom": "As17", "which": "of the As at and around the defect, the one with the largest initial-state shift, which is on or near a site of its own, 4.6 Å from the nearest part of the defect", "neighbours_in_r²SCAN": "4 Al at 2.39 to 2.49 Å", "Bader_charge_in_r²SCAN_e": -1.99, "against": "the line of As in the perfect crystal", "shift_eV": {"r²SCAN": 0.5, "HSE06": 0.5, "PBEsol": 0.46}, "agreement_between_methods": "The three methods agree on the sign. They span 0.04 eV, or 8% of their mean size.", "parts_in_r²SCAN_eV": {"initial_state": 0.52, "screening": -0.02}, "alignment_and_images_included_in_r²SCAN_eV": 0.18, "reference_sites_in_r²SCAN": [{"neighbours": "4 Al at 2.46 Å", "Bader_charge_e": -1.99}]}], "structure_in_r²SCAN": {"shape": "One O lies 0.59 Å from a 4-fold site of As, with 3 Al at 1.93 Å.", "largest_force_eV_per_Å": 0.03, "triplet_above_the_closed_shell_at_this_structure_and_k_point_eV": 1.66, "nearest_and_most_shifted_atoms": {"columns": "atom, x, y and z (Å from the defect's middle), Bader charge (e), and initial-state shift (eV; Al 2p and As 3d) from its own site in the perfect crystal, or for one of the defect's own atoms from its reference", "rows": ["O1 0.000 0.000 0.000 -1.73 –", "Al2 1.400 -0.938 0.938 +2.09 +1.05", "Al3 -0.939 1.401 0.938 +2.08 +1.06", "Al4 -0.939 -0.938 -1.401 +2.08 +1.06", "As5 0.293 -2.487 2.487 -1.99 +0.23", "As6 -2.488 0.295 2.487 -1.99 +0.23", "As7 -2.489 -2.487 -0.294 -1.99 +0.23", "Al8 2.102 2.105 -2.105 +1.90 +0.95", "As9 3.037 0.328 2.377 -1.97 +0.36", "As10 3.037 -2.376 -0.328 -1.96 +0.36", "As11 0.327 3.039 2.376 -1.96 +0.36", "As12 0.327 -2.376 -3.039 -1.96 +0.36", "As13 -2.378 0.328 -3.039 -1.96 +0.36", "As14 -2.378 3.040 -0.328 -1.96 +0.36", "Al15 -1.112 -1.110 3.951 +1.99 +0.14", "Al16 -1.111 -3.951 1.111 +1.99 +0.14", "As17 3.225 3.225 -0.323 -1.99 +0.52", "As18 3.225 0.323 -3.225 -1.99 +0.52", "As19 0.320 3.227 -3.227 -2.00 +0.52"]}, "primitive_cell_Å": ["2.8394 -2.8394 0.0000", "-2.8394 0.0000 -2.8393", "2.8394 2.8394 0.0000"], "supercell_matrix": [[-3, -6, -3], [-3, 0, 3], [-3, 0, -3]], "nearest_image_Å": 17}, "run_times": ["r²SCAN relaxation in VASP, with core levels and a triplet's single point (216 atoms): 1,642 s on 16 vCPUs (AMD EPYC).", "r²SCAN relaxation of the perfect cell in VASP, with core levels (216 atoms): 523 s on 16 vCPUs (AMD EPYC).", "r²SCAN single point in VASP, and its Bader charges in critic2, 2 runs (216 atoms): 444 to 498 s each on 16 vCPUs (AMD EPYC).", "r²SCAN single points without a core hole and with each, in VASP, from a semilocal warm-up, 3 runs (216 atoms): 763 to 1,438 s each on 16 vCPUs (AMD EPYC, Intel Xeon).", "HSE06 single point without a core hole, in VASP, from a semilocal warm-up, 2 runs (216 atoms): 1,238 to 1,572 s each on 16 vCPUs (AMD EPYC).", "HSE06 single point with a core hole, in VASP, from a semilocal warm-up, 4 runs (216 atoms): 1,295 to 1,915 s each on 16 vCPUs (AMD EPYC).", "PBEsol single points without a core hole and with each, in VASP, from a semilocal warm-up, 3 runs (216 atoms): 350 to 979 s each on 16 vCPUs (AMD EPYC, Intel Xeon).", "PBEsol single point without a core hole, in VASP, from a semilocal warm-up (216 atoms): 235 s on 16 vCPUs (AMD EPYC)."]}